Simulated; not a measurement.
{"formula": "Hf6Rh7Al16", "space_group": "Fm-3m", "property": "Bader charges", "method": {"name": "r²SCAN, with Bader's analysis of the density", "program": "our DFT code", "known_error": "In our tests on over 100 crystals, our DFT code's and VASP's mean charges of an element differed by 0.01 e in the median, and by about 0.3 e at most, in perchlorates, where our DFT code's match a calculation with all the electrons."}, "notes": ["Sites are numbered by element in the order of the structure's list, and are given only where an element's atoms differ by 0.05 e or more.", "A Bader charge is not an oxidation state: in a salt it's usually smaller, and in an alloy it also counts how the atoms share the space.", "Our own script averages the atoms' charges, and gives any maximum of the density on a bond between two like atoms of a non-metal or metalloid to those atoms.", "Electrons between the atoms, as in an electride, count as an atom's unless the density has a maximum there.", "The values leave out spin–orbit coupling."], "structure": {"cell": {"a": 12.216}, "sites": [["Hf", "24e", 0.3137, 0, 0], ["Rh", "4a", 0, 0, 0], ["Rh", "24d", 0, 0.25, 0.25], ["Al", "32f", 0.1195, 0.1195, 0.1195], ["Al", "32f", 0.3369, 0.3369, 0.3369]], "relaxed_in": "r²SCAN", "starting_structure": "a calculated one from the Materials Project"}, "values": {"mean_charges_e": {"Hf": 1.21, "Rh": -4.17, "Al": 1.37}, "charges_of_unlike_sites_e": {"Rh1": -4.11, "Rh2": -4.19, "Al1": 1.6, "Al2": 1.15}, "mean_basin_volumes_Å3": {"Hf": 16.0, "Rh": 31.8, "Al": 8.6}}, "ground_state": {"method": "r²SCAN", "program": "our DFT code", "energy_above_hull_meV_per_atom": 0, "magnetic_order": "none"}, "run_times": {"this_property": ["Our DFT code, r²SCAN single point with Bader charges (29 atoms, 6×6×6 k-mesh): 28 s on 16 vCPUs (AMD EPYC)."]}}